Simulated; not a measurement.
{"formula": "Au2HfAl", "space_group": "Fm-3m", "property": "electron–phonon coupling and superconductivity", "method": {"name": "An attempt at harmonic phonons and their coupling to the electrons by linear response in r²SCAN, without spin–orbit coupling, and then at the isotropic Eliashberg equations, with an assumed μ* of 0.13, the conventional value (arXiv:cond-mat/9604124), which we take at the phonons' root mean square energy", "program": "dft", "known_error": "In our tests, several metals that have been made had an imaginary phonon in PBEsol, and of the 48 that didn't, three had one in r²SCAN."}, "notes": ["The DFT code relaxed the crystal again in r²SCAN, where its volume is the same. Linear response gave its harmonic phonons and their coupling to the electrons, on a mesh that stands for a supercell 23 Å wide. The electrons' smearing of 0.4 eV, with which the phonons were calculated, can hide a weak charge-density wave. For the sums over the Fermi surface, the phonons and their coupling were interpolated onto a much denser mesh.", "Spin–orbit coupling is left out, which may matter with Au."], "caution": "Some of these results are doubtful; see the notes after them.", "structure": {"cell": {"a": 6.573}, "sites": [["Au", "8c", 0.25, 0.25, 0.25], ["Hf", "4a", 0, 0, 0], ["Al", "4b", 0.5, 0.5, 0.5]], "relaxed_in": "r²SCAN", "starting_structure": "a calculated one from the Materials Project"}, "values": {"electron_phonon_coupling_lambda": null, "superconducting_temperature_K": null}, "ground_state": {"method": "r²SCAN", "program": "dft", "energy_above_hull_meV_per_atom": 51, "magnetic_order": "none"}, "notes_on_the_results": {"notes": ["No value is given. Its phonons are real at the calculated wavevectors but come out imaginary between them, as they do in a crystal that is nearly unstable, or on a mesh that is too coarse. There were 3 runs, in which the phonons' mesh, the k-points and the Fermi surface's mesh stood for supercells of the following widths. At 14, 42 and 102 Å, some phonons came out imaginary between the calculated wavevectors. At 19, 37 and 112 Å, some phonons came out imaginary between the calculated wavevectors, and λ was 1.00. At 23, 46 and 112 Å, some phonons came out imaginary between the calculated wavevectors, and λ was 1.06. No larger mesh was tried, by our limits on a calculation's memory and time.", "The run's numbers follow all the same. They may be far off.", "Coupling: λ = 1.06, with 0.26 states per eV per atom at r²SCAN's Fermi level. The phonons that couple have a logarithmic mean of 3.8 meV and a root mean square of 7.5 meV, so λ⟨ω²⟩ = 59 meV². That product goes inversely as the mass of the atoms that move, so it weighs light atoms most, and compares the strength of scattering only between crystals of like masses. The highest phonon is 28.8 meV.", "Phonons under 3.1 meV give half of λ. Phonons this soft may be real, or too soft. In our test, r²SCAN gave Cd such phonons, and over twice its measured λ. By wavevector, the 33% of the zone that couples most strongly gives half. The three lowest of the 12 branches give 81%. By the atoms that move, Au gives 0.78, Hf gives 0.23 and Al gives 0.05.", "Transition: the isotropic Eliashberg equations give 2.7 K with an assumed repulsion of μ* = 0.13 at the phonons' root mean square energy, 3.2 K with 0.10 and 2.3 K with 0.16. McMillan's formula gives 2.9 K, and Allen and Dynes's 3.1 K.", "The anisotropic equations, which let the gap vary over the Fermi surface as it can in a clean crystal, and follow the density of states away from the Fermi level, give 2.7 K. At a quarter of that temperature, the middle 90% of the states at the Fermi level have gaps of 0.42 to 0.55 meV, a spread of 30% of their mean.", "The coupling makes the electrons 1 + λ = 2.06 times as heavy, and with that their heat capacity over the temperature is γ = 4.96 mJ/(mol K²) per formula unit. The bands alone give a plasma energy of E = 5.9 eV and a Fermi speed of v = 0.96 × 10⁶ m/s, in the mean over directions. Without defects, the London penetration depth is then ħc√(1 + λ)/E = 48 nm. Mitrović's fit gives a superconducting gap of Δ = 0.453 meV for the isotropic transition, and so a coherence length of ħv/(πΔ(1 + λ)) = 215 nm.", "With an eighth of the points on the mesh for the Fermi surface, λ comes out within 1%, and the transition within 0.1 K. The full mesh's density of states is within 3% of the converged one. These numbers are from the run at 23, 46 and 112 Å. The usual correction of the interpolated phonons, from a finer mesh of k-points, couldn't be had, so they are interpolated plainly, which can put λ a fifth or more off."]}, "run_times": {"this_property": ["r²SCAN single point (4 atoms, 5×5×5 k-mesh): 4 s on 4 vCPUs (AMD EPYC).", "r²SCAN relaxation, 2 runs (4 atoms, 3 steps): 7 s (8×8×8 k-mesh) and 16 s (14×14×14 k-mesh) on 4 vCPUs (AMD EPYC).", "r²SCAN DFPT electron–phonon coupling with its ground state, Boltzmann resistivity and Eliashberg equations, completed despite an imaginary phonon (4 atoms, 9×9×9 k-mesh, 3×3×3 q-mesh, 22×22×22 fine k- and q-mesh): 7.7 min on 16 vCPUs (AMD EPYC).", "r²SCAN DFPT electron–phonon coupling with its ground state, Boltzmann resistivity and Eliashberg equations (4 atoms, 8×8×8 k-mesh, 4×4×4 q-mesh, 24×24×24 fine k- and q-mesh): 3.7 min on 16 vCPUs (AMD EPYC).", "r²SCAN DFPT electron–phonon coupling with its ground state, Boltzmann resistivity and Eliashberg equations (4 atoms, 10×10×10 k-mesh, 5×5×5 q-mesh, 24×24×24 fine k- and q-mesh): 2.1 min on 60 vCPUs (AMD EPYC).", "Together these used 5.1 vCPU-hours."]}}